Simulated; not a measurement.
{"formula": "CrAu14Ge", "space_group": "Amm2", "property": "magnetic ground state among collinear orders", "method": {"name": "r²SCAN", "program": "dft", "known_error": "On metals of V to Ni other than oxides and halides in our tests, it told rightly whether a magnet has a net moment or is an antiferromagnet in 82 of 96, made strong magnets' net moments 14% too large on average, and gave moments to 13 of 22 that have no magnetic order. Its competing phases and elements may have used any of our builds. Put on one zero, their energies agreed within 0.13 meV per atom in nine of ten, but about one magnetic run in fifty ended in another state."}, "notes": ["The moments are spins alone, and a site's is that within a sphere whose radius is about 0.4 of its atom's shortest bond.", "The values with spin–orbit coupling rest on a further run, with no atom moved and the spins started along c. All the others leave it out.", "r²SCAN puts the magnetic metals Cr, Fe and Co too low in energy beside many of their compounds, so one that has been made can seem unstable, most of all where that element is among its competing phases.", "Plain r²SCAN's moments in the antiferromagnetic metals that we tested were about right where the measured ones are large, but 1 to 2 μB too high where those are about 2 μB or less. Plain r²SCAN also gives moments, small or large, to many metals that have no magnetic order."], "caution": "Some of these results are doubtful; see the notes after them.", "values": {"magnetic_order": "antiferromagnetic", "kind_of_order_is_decided_in_this_method": true, "net_moment_μB_per_formula_unit": 0.0, "site_moments_μB": {"Cr": [3.81, -3.81]}, "with_spin_orbit": {"sizes_of_spin_moments_μB": {"Cr": 3.8}}, "without_it_on_the_same_k_points": {"sizes_of_spin_moments_μB": {"Cr": 3.81}}, "list_of_orders": [{"order": "the ground state's order (spins opposed in half of the Cr–Cr pairs at 5.77 Å and all at 9.60 Å)", "energy_meV_per_magnetic_atom": -25}, {"order": "parallel spins", "energy_meV_per_magnetic_atom": 0}, {"order": "spins opposed in half of the Cr–Cr pairs at 5.77 Å and none at 9.60 Å", "energy_meV_per_magnetic_atom": 2.1}, {"order": "spins opposed in all of the Cr–Cr pairs at 5.77 Å and none at 9.60 Å", "energy_meV_per_magnetic_atom": 23}]}, "structure": {"cell": {"a": 9.597, "b": 5.755, "c": 10.109}, "sites": [["Cr", "2a", 0, 0, 0], ["Au", "2b", 0.5, 0, 0.1589], ["Au", "2b", 0.5, 0, 0.6601], ["Au", "4c", 0.2465, 0, 0.8299], ["Au", "4c", 0.252, 0, 0.3272], ["Au", "4d", 0, 0.2481, 0.2521], ["Au", "4e", 0.5, 0.2495, 0.9106], ["Au", "8f", 0.2445, 0.2494, 0.077], ["Ge", "2a", 0, 0, 0.5032]], "relaxed_in": "r²SCAN", "starting_structure": "a calculated one from the Alexandria database"}, "ground_state": {"method": "r²SCAN", "program": "dft", "energy_above_hull_meV_per_atom": 50}, "notes_on_the_results": {"notes": ["By their coarse meshes of k-points, the list's energies can be several meV off.", "Spins are opposed in all of the Cr–Cr pairs at 5.76 Å and in half at 5.82 Å. The spins form alternating (111) layers, 4.4 Å apart.", "This is the lowest state found from six collinear starts. The list's distances and energies, per Cr, are from rougher runs with fewer k-points, on the structure relaxed from parallel spins. With the two compared states relaxed and with the full k-points, this state lies 25 meV per Cr below parallel spins. The list leaves out further states, from +26 up.", "In its magnetic order, a distortion strains the crystal by up to 0.3% and shifts atoms by up to 0.06 Å, which is averaged out in the structure that is given."]}}